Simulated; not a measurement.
{"formula": "CsNaTiO3", "space_group": "Cmcm", "property": "phonon spectrum", "method": {"name": "harmonic phonons by finite displacements in r²SCAN", "program": "The DFT code for the forces and phonopy 4.13 for the interpolation, with our own scripts for the force constants and sums", "known_error": "In our tests of r²SCAN on insulators without moments, the highest optical frequency at Γ, without any longitudinal shift, was typically 1.3% from the measured one (91 crystals) and the entropy at 298 K 1.2% (62), with nine in ten within about 6 and 4%, but one soft polar mode was 30% too low."}, "notes": ["The force constants are from frozen waves at 6 distinct wavevectors, on a superlattice that is at least 11 Å across.", "The LO–TO splitting is from Born charges and ε∞ found by perturbation theory with r²SCAN.", "The optical frequencies at Γ are without the shift of the longitudinal modes.", "The sums over the modes are given whether or not the crystal survives to each temperature, and leave out anharmonicity and thermal expansion.", "An instability between the calculated wavevectors could be missed, as could a weak one to a uniform strain.", "The Debye temperature is that of a Debye spectrum with the same mean frequency, and can lie far from the usual one, which rests on the sound waves.", "The dispersion's lines are in the reciprocal axes of the conventional cell, and run from Γ up to the wave that doubles the primitive cell. A point with * is interpolated, which is least sure for the lowest branches, and can make a real mode imaginary. At ζ = 0 the longitudinal modes have their shift for that direction.", "Wavevectors q are in the reciprocal axes of the conventional cell. After ≡ comes the shortest equivalent one.", "The remaining notes are on the crystal's structure and ground state.", "In a wide-gap oxide of Ti, V, Nb, Ta, Mo or W, the gap in r²SCAN is typically 0 to 15% below the measured edge of absorption, by our tests."], "values": {"has_imaginary_modes": false, "highest_frequency_cm-1": 847, "optical_frequencies_at_gamma_cm-1": [41, 70, 81, 100, 103, 105, 154, 162, 177, 183, 183, 195, 208, 214, 217, 234, 266, 270, 276, 318, 334, 353, 392, 397, 399, 440, 480, 548, 579, 620, 643, 771, 807], "highest_longitudinal_frequency_at_gamma_cm-1": 847, "frequencies_at_zone_boundary_cm-1": {"q = (0, 0, 1/2)": [33, 33, 62, 62, 89, 89, 125, 125, 134, 134, 177, 177, 200, 200, 209, 209, 233, 233, 271, 271, 299, 299, 308, 308, 407, 407, 416, 416, 485, 485, 600, 600, 636, 636, 782, 782], "q = (1/2, 1/2, 0)": [47, 58, 66, 66, 80, 82, 103, 118, 130, 138, 154, 191, 193, 198, 207, 207, 211, 223, 226, 270, 275, 292, 313, 353, 364, 387, 395, 434, 437, 486, 556, 612, 613, 647, 789, 809], "q = (1, 0, 0) ≡ (0, 1, 0)": [51, 53, 55, 67, 68, 81, 84, 102, 113, 157, 160, 184, 190, 191, 194, 208, 209, 216, 226, 275, 276, 277, 318, 330, 355, 390, 391, 399, 439, 479, 547, 580, 630, 659, 820, 832], "q = (1, 0, 1/2) ≡ (0, 1, 1/2)": [59, 59, 66, 66, 88, 88, 135, 135, 136, 136, 173, 173, 198, 198, 205, 205, 231, 231, 283, 283, 295, 295, 299, 299, 407, 407, 417, 417, 485, 485, 589, 589, 607, 607, 800, 800], "q = (1/2, 1/2, 1/2)": [64, 64, 75, 75, 89, 89, 126, 126, 148, 148, 170, 170, 203, 203, 207, 207, 237, 237, 277, 277, 300, 300, 320, 320, 409, 409, 421, 421, 538, 538, 557, 557, 600, 600, 786, 786]}, "dispersion_cm-1": {"(ζ, 0, 0)": {"ζ = 0": [0, 0, 0, 41, 70, 81, 103, 105, 109, 154, 162, 177, 183, 183, 195, 208, 214, 217, 266, 270, 276, 288, 318, 334, 353, 392, 397, 399, 440, 480, 579, 620, 642, 643, 771, 807], "ζ = 1/2*": [37, 55, 72, 75, 76, 82, 110, 115, 131, 137, 151, 190, 192, 198, 207, 208, 212, 223, 225, 267, 275, 301, 313, 353, 357, 389, 395, 434, 437, 486, 556, 600, 639, 642, 783, 808], "ζ = 1": [51, 53, 55, 67, 68, 81, 84, 102, 113, 157, 160, 184, 190, 191, 194, 208, 209, 216, 226, 275, 276, 277, 318, 330, 355, 390, 391, 399, 439, 479, 547, 580, 630, 659, 820, 832]}, "(0, ζ, 0)": {"ζ = 0": [0, 0, 0, 41, 70, 81, 100, 105, 120, 154, 162, 177, 183, 195, 208, 214, 217, 219, 234, 266, 270, 276, 318, 334, 353, 392, 399, 403, 440, 480, 548, 579, 620, 660, 807, 847], "ζ = 1/2*": [33, 36, 50, 52, 69, 72, 98, 101, 113, 157, 161, 180, 184, 195, 206, 208, 211, 217, 230, 272, 276, 277, 318, 333, 354, 392, 394, 399, 440, 479, 547, 579, 625, 659, 814, 840], "ζ = 1": [51, 53, 55, 67, 68, 81, 84, 102, 113, 157, 160, 184, 190, 191, 194, 208, 209, 216, 226, 275, 276, 277, 318, 330, 355, 390, 391, 399, 439, 479, 547, 580, 630, 659, 820, 832]}, "(0, 0, ζ)": {"ζ = 0": [0, 0, 0, 41, 70, 81, 100, 103, 107, 154, 162, 178, 183, 183, 195, 213, 214, 217, 234, 266, 270, 276, 334, 345, 392, 397, 399, 440, 480, 548, 579, 620, 635, 643, 771, 807], "ζ = 1/4*": [18, 40, 41, 66, 78, 81, 106, 110, 145, 151, 168, 184, 184, 198, 198, 210, 216, 223, 233, 275, 278, 282, 321, 370, 372, 399, 412, 431, 472, 528, 586, 613, 636, 641, 772, 798], "ζ = 1/2": [33, 33, 62, 62, 89, 89, 125, 125, 134, 134, 177, 177, 200, 200, 209, 209, 233, 233, 271, 271, 299, 299, 308, 308, 407, 407, 416, 416, 485, 485, 600, 600, 636, 636, 782, 782]}}, "density_of_states": {"bin_width_cm-1": 50, "percent_of_modes": [2, 15, 10, 11, 14, 8, 5, 6, 8, 3, 2, 5, 5, 1, 0, 3, 2]}, "mean_frequency_cm-1": 301, "mean_frequency_by_element_cm-1": {"Cs": 78, "Na": 194, "Ti": 346, "O": 397}, "debye_temperature_of_the_mean_frequency_K": 578, "widest_gap_cm-1": 111, "branch_groups": [{"branches": 34, "range_cm-1": [0, 660], "kinetic_energy_percent": {"O": 49, "Cs": 18, "Na": 18, "Ti": 16}}, {"branches": 2, "range_cm-1": [771, 847], "kinetic_energy_percent": {"O": 73, "Ti": 26}}], "zero_point_energy_meV_per_atom": 56.0, "vibrational_free_energy_meV_per_atom": {"50 K": 56, "100 K": 53, "200 K": 40, "298 K": 18, "600 K": -86, "1000 K": -281}, "vibrational_entropy_J_per_K_mol_atoms": {"50 K": 2.7, "100 K": 7.8, "200 K": 17.3, "298 K": 24.8, "600 K": 40.3, "1000 K": 52.6}, "isochoric_heat_capacity_J_per_K_mol_atoms": {"50 K": 4.8, "100 K": 10.4, "200 K": 17.1, "298 K": 20.3, "600 K": 23.5, "1000 K": 24.4}, "isochoric_specific_heat_at_298_K_J_per_g_K": 0.484, "mean_on_site_force_constant_N_per_m": {"Cs": 58, "Na": 54, "Ti": 461, "O": 184}, "rms_displacement_along_one_axis_at_298_K_Å": {"Cs": 0.114, "Na": 0.112, "Ti": 0.08, "O": 0.103}, "rms_displacement_along_one_axis_at_0_K_Å": {"Cs": 0.043, "Na": 0.064, "Ti": 0.04, "O": 0.061}, "rms_displacement_by_axis_at_298_K_Å": {"Cs": {"a": 0.117, "b": 0.12, "c": 0.103}, "Na": {"a": 0.107, "b": 0.121, "c": 0.109}, "Ti": {"a": 0.087, "b": 0.084, "c": 0.068}, "O": {"a": 0.1, "b": 0.117, "c": 0.091}}}, "structure": {"cell": {"a": 6.007, "b": 11.207, "c": 5.627}, "sites": [["Cs", "4c", 0, 0.2317, 0.25], ["Na", "4c", 0, 0.9265, 0.25], ["Ti", "4c", 0, 0.5484, 0.25], ["O", "4c", 0, 0.7045, 0.25], ["O", "8e", 0.2885, 0, 0]], "relaxed_in": "r²SCAN", "starting_structure": "a calculated one from the Materials Project"}, "ground_state": {"method": "r²SCAN", "program": "dft", "energy_above_hull_meV_per_atom": 0, "magnetic_order": "none"}, "notes_on_the_results": {"notes": ["The zone's boundary is listed only where a wave doubles the cell. The softest mode there has 69% of its kinetic energy on Cs and 17% on O, and moves the atoms mostly along a."]}, "run_times": {"this_property": ["r²SCAN single point, 51 runs: from 11 s (12 atoms, 48 k-points) to 28 s (24 atoms, 24 k-points) on 4 vCPUs (AMD EPYC), summing to 18 min.", "r²SCAN DFPT permittivity and Born charges with their ground state (12 atoms, 48 k-points, further k-points of its own for the field's response): 11 s on 16 vCPUs (AMD EPYC).", "phonopy, phonon spectrum and thermal properties from given force constants (12 atoms): 4 s on 4 vCPUs (AMD EPYC).", "phonopy, phonon density of states from given force constants (12 atoms): 2 s on 4 vCPUs (AMD EPYC).", "phonopy, phonon dispersion from given force constants (12 atoms): 2 s on 4 vCPUs (AMD EPYC).", "Together these used 77 vCPU-minutes."]}}